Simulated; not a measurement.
{"formula": "VNi2Ir2", "space_group": "C2/m", "property": "Bader charges", "method": {"name": "r²SCAN, with Bader's analysis of the density", "program": "our DFT code", "known_error": "In our tests on over 100 crystals, our DFT code's and VASP's mean charges of an element differed by 0.01 e in the median, and by about 0.3 e at most, in perchlorates, where our DFT code's match a calculation with all the electrons."}, "notes": ["A Bader charge is not an oxidation state: in a salt it's usually smaller, and in an alloy it also counts how the atoms share the space.", "Our own script averages the atoms' charges, and gives any maximum of the density on a bond between two like atoms of a non-metal or metalloid to those atoms.", "Electrons between the atoms, as in an electride, count as an atom's unless the density has a maximum there.", "The values leave out spin–orbit coupling."], "caution": "The crystal's structure or ground state is in some doubt; see the notes after the results.", "structure": {"cell": {"a": 8.147, "b": 3.688, "c": 5.74, "beta": 133.55}, "sites": [["V", "2a", 0, 0, 0], ["Ni", "4i", 0.1982, 0, 0.591], ["Ir", "4i", 0.4047, 0, 0.2046]], "relaxed_in": "r²SCAN", "starting_structure": "a calculated one from the Alexandria database"}, "values": {"mean_charges_e": {"V": 1.3, "Ni": 0.0, "Ir": -0.65}, "mean_basin_volumes_Å3": {"V": 8.7, "Ni": 10.5, "Ir": 16.4}}, "ground_state": {"method": "r²SCAN", "program": "our DFT code", "energy_above_hull_meV_per_atom": 98, "magnetic_order": "ferromagnetic", "kind_of_order_is_decided_in_this_method": false}, "notes_on_the_results": {"notes": ["The remaining notes are on the crystal's structure and ground state.", "The magnetic order is undecided, since the lowest states are too close to rank with confidence. DFT often gives a metal weak moments that the real one lacks, so this one's may not be real.", "Spin–orbit coupling takes the ground state's largest spin moment from 0.33 to 0.19 μB."]}, "run_times": {"this_property": ["Our DFT code, r²SCAN single point with Bader charges (5 atoms, 1,440 k-points, spin-polarised): 93 s on 16 vCPUs (Intel Xeon)."]}}